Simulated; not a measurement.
{"material": "amorphous SiO₂/largely crystalline HfO₂ with an oxide layer of Ho, at 10.9×10¹⁴ cations/cm²", "family": "thinner and thicker dipole layers between amorphous silica and largely crystalline hafnia", "design": {"dopant": "Ho", "codopant": null, "share": 50, "cations": 12}, "added_cations_1e14_per_cm2": {"Ho": 10.88}, "method": "Learned potentials made this structure. NEP89 quenched the two films, and PET-MAD relaxed them, and then, with every mass set to 25 u, melted the middle of the stack at 5000 K, held it at 3200 K for 4.5 ps, cooled it to 1400 K in 9 ps and then to 100 K, and relaxed it. r²SCAN in our DFT code at 500 eV (PAW, Γ point, dipole correction) then relaxed it for up to 12 steps, towards 0.12 eV/Å. Atoms tagged 0 stayed where the potentials put them, and those tagged 2 moved as one body. The undoped stacks' and crystalline oxides' values were calculated beforehand in our DFT code, with the same PAW files. A threshold shift is the vacuum step of a blank, which is the same stack with a layer of HfO₂, less this stack's. The learned potential is poor for open 4f shells, so it melted Y in place of Ho, and only the DFT relaxation tells the two apart. There Ho is trivalent, with its 4f electrons held in the core, so their levels are left out of the gap. The blank's layer has as many cations as this one. What HSE06 adds to the blank is taken from a blank with eight. No cell was tested for whether bonds still join the silica to the hafnia.", "check_against_measurements": "At this dose the method failed its check. With La, Al and Y, mean shifts from the blank were 0.37 V off, where predicting no shift gives 0.29, though the three came out in the measured order. From the stack with no layer, which wasn't the check's zero, they were 0.20 V off. The measured values were interpolated or scaled from other doses, and the other elements and quantities are unchecked at this one. No measured shift was compared for Ho.", "limits": "There is no silicon channel, gate metal or fixed charge, and the layer was put at the interface by hand. The potentials have no explicit long-range electrostatics. PET-MAD's energies favour large dipoles more than r²SCAN's do, so it probably exaggerates differences between layers. The slab's free faces can set its gap. The melt's height is fixed by an assumed volume for each oxide, which the added thickness mostly repeats.", "note": "This is one small glass. Its step scatters from glass to glass by 0.6 to 1.2 V, depending on the layer, so only the mean of many is a prediction. A state's shares are as our DFT code divides it among the atoms, and another division would give other shares.", "caution": "Some of these results are doubtful; see the notes after them.", "zero_of_the_shifts": "The blank only adds HfO₂ to HfO₂, which should shift nothing, yet its vacuum step lies 0.41 ± 0.05 V from that of the stack with no layer, for an unknown cause. So the zero of these shifts is unsure by about that much, and those from the blank were mostly more negative than the measured ones.", "threshold_shift_of_all_cells_V": {"mean": -0.715, "standard_error": 0.075, "cells": 128, "mean_from_the_stack_with_no_layer": -0.305}, "r2SCAN": {"vacuum_step_hafnia_less_silica_eV": -1.793, "slab_gap_eV": 3.675, "highest_filled_state_shares": {"Si": 0.02, "O": 0.96, "Hf": 0.01, "Ho": 0.01}, "lowest_empty_state_shares": {"Si": 0.0, "O": 0.44, "Hf": 0.54, "Ho": 0.01}, "threshold_shift_V": 0.269, "largest_force_left_eV_per_angstrom": 0.109, "dopants": {"Ho": {"effective_coordination_number": 5.39, "oxygen_bond_angstrom": 2.263, "share_of_its_oxygens_on_Si": 0.49, "share_of_its_oxygens_on_Hf": 0.53}}, "Si_O_Si_bridges": 39, "oxygens_on_one_Si": 19, "O_O_bonds": 0}, "structure_from_the_learned_potentials": {"cell_angstrom": [10.5, 10.5, 30.0], "elements": "Si O O O O O O O O O Si Si O Si O O O O O Si O O Si Si Si O O Si O O O O O Si Si Si Si O O O Si O Si O O Si O Si O O O O O O O Si Si O O Si O Si Si O O Si O O O O O Si Hf Hf O Hf Hf O O O Hf O Hf O O O O O O O O O O O Hf Hf O O O O O O O O O O O Hf O O O Hf O Hf Hf O Hf O O Hf O Hf Hf O O Hf O O Hf O O Hf Hf O Hf O O O Hf O Hf O O Hf O O O Ho Ho O O O Ho O O O O Ho O O O Ho Ho O Ho O O O O Ho Ho Ho Ho Ho", "tags": "010010000000111110100001100110100011110101010110101010110010011000011110111212122212222222211122112221121221121212111212122211122111212111121221111111111111111111111111111111", "positions_angstrom": [[1.001, 0.464, 6.299], [0.956, 9.602, 10.199], [0.733, 9.462, 5.672], [10.414, 1.648, 5.957], [0.375, 9.966, 17.083], [9.079, 9.995, 8.636], [3.467, 5.588, 7.511], [7.79, 6.24, 5.311], [2.524, 7.428, 5.686], [0.857, 7.606, 7.624], [3.625, 1.691, 6.762], [9.263, 5.832, 5.894], [7.653, 1.017, 12.178], [7.703, 9.826, 12.085], [4.88, 4.566, 10.906], [9.939, 1.794, 12.704], [6.784, 5.909, 11.866], [1.061, 4.887, 7.86], [0.831, 9.631, 14.643], [0.24, 6.236, 8.254], [2.949, 3.075, 7.249], [9.174, 3.035, 7.99], [0.988, 7.881, 6.021], [8.181, 5.152, 11.326], [3.98, 3.253, 10.596], [4.939, 6.402, 5.363], [7.831, 2.153, 5.933], [3.198, 1.331, 12.976], [0.485, 6.378, 9.856], [4.55, 7.909, 7.443], [4.881, 2.097, 9.933], [6.599, 3.22, 7.99], [0.977, 0.293, 7.905], [2.572, 4.368, 8.123], [7.327, 4.491, 15.139], [0.018, 0.041, 9.259], [0.369, 6.374, 11.502], [7.422, 9.25, 10.574], [10.41, 6.859, 5.301], [8.68, 3.736, 11.996], [3.802, 6.824, 6.478], [7.875, 2.312, 10.134], [9.294, 2.764, 6.367], [7.983, 4.843, 9.728], [5.089, 1.95, 6.095], [5.342, 6.101, 11.07], [2.815, 3.914, 9.652], [7.906, 3.385, 8.968], [0.957, 5.161, 12.399], [3.947, 0.714, 7.996], [6.571, 9.516, 13.238], [9.305, 6.053, 7.518], [10.052, 1.162, 10.406], [6.349, 5.993, 7.473], [7.451, 6.05, 14.682], [8.863, 2.025, 11.435], [7.565, 9.588, 8.967], [6.233, 4.165, 5.536], [4.406, 7.033, 12.019], [6.339, 5.727, 5.866], [6.504, 0.295, 8.741], [4.986, 0.616, 9.233], [0.409, 8.754, 15.955], [2.498, 0.951, 5.851], [7.126, 8.416, 7.948], [6.422, 2.822, 6.404], [9.533, 4.225, 5.641], [1.232, 7.646, 12.115], [5.528, 6.954, 9.7], [3.344, 2.59, 11.926], [4.509, 9.898, 10.135], [5.906, 7.376, 8.178], [1.772, 2.656, 20.504], [5.229, 2.604, 20.566], [0.02, 1.462, 20.708], [8.778, 6.956, 24.27], [5.303, 8.036, 20.542], [1.774, 8.21, 22.686], [1.772, 4.788, 14.903], [1.778, 0.236, 22.881], [3.527, 9.622, 23.17], [5.277, 8.21, 22.688], [7.926, 6.96, 16.596], [0.03, 5.806, 24.694], [3.527, 2.999, 24.641], [8.777, 5.484, 22.884], [0.027, 8.246, 24.643], [5.275, 2.96, 22.684], [7.023, 2.998, 24.64], [7.026, 8.248, 24.645], [3.528, 0.559, 24.694], [1.572, 7.618, 16.061], [3.551, 4.046, 20.991], [7.044, 1.594, 20.471], [3.527, 4.371, 23.17], [0.027, 9.621, 23.172], [3.211, 2.591, 16.517], [9.126, 9.323, 12.555], [0.028, 2.998, 24.639], [7.026, 0.559, 24.699], [1.778, 2.961, 22.685], [6.969, 4.081, 21.058], [10.444, 7.304, 20.699], [3.528, 5.808, 24.697], [3.619, 9.303, 20.984], [8.776, 8.21, 22.688], [5.279, 0.235, 22.88], [8.799, 2.671, 20.551], [6.315, 7.944, 16.26], [5.276, 5.485, 22.881], [3.55, 5.3, 17.239], [7.027, 9.621, 23.174], [8.93, 9.492, 19.253], [1.779, 6.956, 24.268], [6.933, 5.312, 19.406], [8.347, 6.768, 18.646], [0.056, 0.227, 18.946], [8.776, 0.234, 22.885], [5.224, 9.29, 18.946], [5.278, 1.706, 24.268], [5.333, 4.013, 19.032], [8.777, 1.706, 24.27], [5.276, 6.956, 24.27], [7.025, 5.809, 24.694], [3.47, 1.513, 20.77], [3.475, 0.05, 19.183], [9.001, 1.579, 18.614], [0.028, 0.559, 24.695], [1.778, 1.708, 24.268], [1.504, 9.52, 19.698], [3.679, 6.753, 20.892], [1.958, 7.864, 20.634], [7.026, 4.372, 23.169], [6.983, 6.727, 20.832], [0.028, 4.372, 23.169], [8.631, 4.118, 19.123], [1.799, 1.377, 18.739], [6.984, 9.287, 21.048], [8.54, 8.008, 20.514], [1.78, 5.486, 22.878], [1.876, 4.126, 16.747], [3.523, 8.249, 24.64], [8.776, 2.96, 22.686], [3.573, 5.365, 19.34], [0.518, 2.524, 16.116], [5.014, 1.456, 18.754], [4.478, 1.167, 13.944], [2.925, 8.786, 10.836], [0.289, 3.466, 13.79], [0.045, 4.06, 21.008], [6.839, 1.479, 16.539], [7.272, 4.796, 16.828], [5.921, 7.521, 13.852], [8.692, 3.654, 14.888], [1.888, 4.05, 19.0], [1.996, 6.688, 19.004], [5.279, 6.604, 18.89], [5.202, 3.026, 16.984], [9.244, 6.318, 11.68], [9.428, 8.05, 15.992], [6.058, 3.569, 14.792], [6.528, 1.321, 14.278], [0.474, 10.335, 12.533], [4.042, 7.384, 14.802], [3.987, 7.752, 16.931], [1.863, 1.684, 13.846], [10.477, 4.877, 17.215], [3.252, 9.867, 17.262], [2.787, 10.396, 12.282], [1.982, 0.834, 16.007], [2.127, 6.71, 14.059], [0.04, 5.505, 19.253], [9.131, 3.145, 17.049], [6.975, 0.296, 18.66]]}, "structure_after_r2SCAN": {"cell_angstrom": [10.5, 10.5, 30.0], "elements": "Si O O O O O O O O O Si Si O Si O O O O O Si O O Si Si Si O O Si O O O O O Si Si Si Si O O O Si O Si O O Si O Si O O O O O O O Si Si O O Si O Si Si O O Si O O O O O Si Hf Hf O Hf Hf O O O Hf O Hf O O O O O O O O O O O Hf Hf O O O O O O O O O O O Hf O O O Hf O Hf Hf O Hf O O Hf O Hf Hf O O Hf O O Hf O O Hf Hf O Hf O O O Hf O Hf O O Hf O O O Ho Ho O O O Ho O O O O Ho O O O Ho Ho O Ho O O O O Ho Ho Ho Ho Ho", "tags": "010010000000111110100001100110100011110101010110101010110010011000011110111212122212222222211122112221121221121212111212122211122111212111121221111111111111111111111111111111", "positions_angstrom": [[1.001, 0.464, 6.299], [0.944, 9.556, 10.166], [0.733, 9.462, 5.672], [10.414, 1.648, 5.957], [0.488, 9.634, 16.818], [9.079, 9.995, 8.636], [3.467, 5.588, 7.511], [7.79, 6.24, 5.311], [2.524, 7.428, 5.686], [0.857, 7.606, 7.624], [3.625, 1.691, 6.762], [9.263, 5.832, 5.894], [7.651, 0.925, 12.087], [7.753, 9.745, 12.026], [4.972, 4.483, 10.846], [9.904, 1.692, 12.66], [6.803, 5.892, 11.835], [1.061, 4.887, 7.86], [0.952, 9.526, 14.408], [0.24, 6.236, 8.254], [2.949, 3.075, 7.249], [9.174, 3.035, 7.99], [0.988, 7.881, 6.021], [8.217, 5.124, 11.32], [4.003, 3.214, 10.567], [4.939, 6.402, 5.363], [7.831, 2.153, 5.933], [3.202, 1.272, 12.865], [0.464, 6.388, 9.84], [4.55, 7.909, 7.443], [4.873, 2.01, 9.962], [6.599, 3.22, 7.99], [0.977, 0.293, 7.905], [2.572, 4.368, 8.123], [7.368, 4.266, 14.961], [0.023, 0.019, 9.236], [0.401, 6.312, 11.476], [7.422, 9.165, 10.539], [10.41, 6.859, 5.301], [8.714, 3.696, 11.961], [3.802, 6.824, 6.478], [7.867, 2.293, 10.114], [9.294, 2.764, 6.367], [8.003, 4.841, 9.724], [5.089, 1.95, 6.095], [5.352, 6.033, 11.024], [2.841, 3.913, 9.65], [7.906, 3.385, 8.968], [0.998, 5.033, 12.251], [3.947, 0.714, 7.996], [6.619, 9.411, 13.169], [9.305, 6.053, 7.518], [10.078, 1.161, 10.356], [6.349, 5.993, 7.473], [7.553, 5.814, 14.489], [8.862, 1.97, 11.39], [7.565, 9.588, 8.967], [6.233, 4.165, 5.536], [4.366, 6.886, 11.994], [6.339, 5.727, 5.866], [6.504, 0.295, 8.741], [4.977, 0.551, 9.224], [0.584, 8.499, 15.611], [2.498, 0.951, 5.851], [7.126, 8.416, 7.948], [6.422, 2.822, 6.404], [9.533, 4.225, 5.641], [1.327, 7.531, 12.075], [5.525, 6.93, 9.693], [3.366, 2.608, 11.92], [4.524, 9.77, 10.041], [5.906, 7.376, 8.178], [1.808, 2.344, 20.166], [5.28, 2.292, 20.227], [0.06, 1.144, 20.388], [8.837, 6.607, 23.927], [5.372, 7.727, 20.203], [1.833, 7.862, 22.342], [1.944, 4.551, 14.635], [1.836, -0.113, 22.537], [3.586, 9.274, 22.826], [5.335, 7.862, 22.344], [8.14, 6.733, 16.329], [0.089, 5.458, 24.35], [3.586, 2.651, 24.297], [8.836, 5.135, 22.541], [0.086, 7.897, 24.299], [5.334, 2.611, 22.341], [7.082, 2.65, 24.296], [7.085, 7.9, 24.302], [3.587, 0.21, 24.351], [1.776, 7.398, 15.651], [3.61, 3.729, 20.66], [7.088, 1.28, 20.091], [3.586, 4.022, 22.826], [0.086, 9.272, 22.829], [3.24, 2.347, 16.282], [9.182, 9.26, 12.472], [0.086, 2.649, 24.295], [7.085, 0.21, 24.355], [1.836, 2.612, 22.341], [7.033, 3.756, 20.709], [10.512, 7.023, 20.362], [3.586, 5.46, 24.353], [3.685, 8.99, 20.641], [8.835, 7.862, 22.344], [5.338, -0.114, 22.537], [8.844, 2.348, 20.211], [6.574, 7.795, 16.061], [5.335, 5.136, 22.538], [3.679, 4.975, 16.961], [7.085, 9.272, 22.831], [8.94, 9.213, 18.901], [1.837, 6.607, 23.924], [7.014, 5.007, 19.054], [8.48, 6.48, 18.364], [0.078, -0.078, 18.626], [8.835, -0.114, 22.542], [5.267, 8.993, 18.598], [5.336, 1.357, 23.924], [5.396, 3.729, 18.727], [8.836, 1.358, 23.926], [5.335, 6.607, 23.927], [7.084, 5.461, 24.351], [3.506, 1.208, 20.453], [3.519, -0.23, 18.868], [9.05, 1.298, 18.279], [0.086, 0.21, 24.351], [1.837, 1.359, 23.924], [1.538, 9.269, 19.438], [3.735, 6.449, 20.571], [2.016, 7.578, 20.288], [7.084, 4.023, 22.826], [7.057, 6.411, 20.486], [0.087, 4.023, 22.825], [8.737, 3.844, 18.83], [1.829, 1.096, 18.398], [7.031, 8.964, 20.717], [8.595, 7.714, 20.162], [1.838, 5.137, 22.534], [1.946, 3.909, 16.474], [3.582, 7.901, 24.296], [8.835, 2.611, 22.342], [3.638, 5.069, 19.038], [0.573, 2.336, 15.899], [5.037, 1.178, 18.429], [4.444, 1.032, 13.864], [2.899, 8.729, 10.76], [0.319, 3.361, 13.636], [0.113, 3.742, 20.68], [6.838, 1.226, 16.291], [7.325, 4.562, 16.638], [6.104, 7.365, 13.733], [8.727, 3.432, 14.712], [1.92, 3.795, 18.7], [2.074, 6.418, 18.65], [5.342, 6.328, 18.564], [5.201, 2.809, 16.701], [9.278, 6.277, 11.711], [9.628, 7.752, 15.621], [6.088, 3.372, 14.598], [6.509, 1.111, 14.116], [0.51, 10.318, 12.415], [4.304, 7.071, 14.69], [4.137, 7.532, 16.738], [1.829, 1.565, 13.682], [10.523, 4.701, 16.904], [3.31, 9.609, 16.955], [2.811, 10.382, 12.09], [2.008, 0.624, 15.802], [2.454, 6.414, 13.762], [0.11, 5.225, 18.967], [9.216, 2.925, 16.796], [6.996, 0.033, 18.262]]}, "notes_on_the_results": {"known_limit": "Where our DFT code holds a lanthanide's 4f shell in the core, it uses pslibrary's PAW files with an added f projector. That projector was set by agreement with VASP, so a repeat in VASP isn't wholly independent. "}, "run_times": ["melt and quench of 2 cells with the learned potential PET-MAD, 64 runs (174 atoms): 2,765 to 5,926 s each on 4 vCPUs (AMD EPYC, Intel Xeon).", "r²SCAN relaxation in our DFT code, 128 runs (174 atoms): 174 to 1,104 s each on 16 vCPUs (AMD EPYC, Intel Xeon).", "HSE06 single point in our DFT code, 4 runs (174 atoms): 585 to 1,023 s each on 16 vCPUs (AMD EPYC, Intel Xeon)."]}